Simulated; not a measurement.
{"formula": "Nb5S2", "space_group": "I4/mmm", "property": "optical response and colour of a metal", "method": {"name": "r²SCAN+rVV10", "program": "dft", "known_error": "In our tests on 21 metals, its reflectance near 633 nm missed the measured one by 4 percentage points in the median, but by 19 to 28 in copper, TiN and AuAl₂, and in an earlier test by 38 in VN."}, "notes": ["The spectrum is that of independent particles, without local fields or spin–orbit coupling. The free electrons' damping isn't calculated, but taken as 0.1 eV. The transitions between bands are smeared by 0.1 eV, and their lifetimes, which would smooth peaks and dips, are left out.", "A reflectance is a flat surface's at normal incidence, and the colour is that of its mirror reflection in daylight. They and ε are means over polarisations. The film is free-standing and has that mean ε, and the sunlight is AM1.5G. The sphere is far smaller than the wavelength, and a value for a range is a mean over photon energy.", "The lowest plasmon is taken as the first energy at which ε₁ rises through zero with an ε₂ under 2, or under 5 if that zero is sharp. The strongest peak of energy loss can lie far higher. Over 8 eV ε₁ often grazes zero, so the plasmon can be many eV wide, and another zero could have counted. Its energy hasn't been tested against measurement."], "caution": "The crystal's structure or ground state is in some doubt; see the notes after the results.", "structure": {"cell": {"a": 3.316, "c": 21.82}, "sites": [["Nb", "2a", 0, 0, 0], ["Nb", "4e", 0, 0, 0.1549], ["Nb", "4e", 0, 0, 0.4259], ["S", "4e", 0, 0, 0.3027]], "relaxed_in": "r²SCAN+rVV10", "starting_structure": "a calculated one, made by putting other elements into a structure from the Materials Project or the Crystallography Open Database and relaxing it with the learned potential PET-OMat"}, "values": {"unscreened_plasma_energy_of_free_electrons_eV": 3.92, "least_unscreened_plasma_energy_over_polarisations_eV": 2.77, "polarisation_of_plasmon_and_onset": "across c", "lowest_plasmon_eV": 21.98, "interband_onset_eV": null, "reflectance_percent": {"450 nm": 51, "550 nm": 57, "633 nm": 58, "650 nm": 59}, "permittivity_at_633_nm": {"ε1": -3.5, "ε2": 23}, "interband_ε2": {"0.5 eV": 89, "0.75 eV": 60, "1 eV": 39, "1.25 eV": 37, "1.5 eV": 34, "2 eV": 22, "3 eV": 16, "5 eV": 13}, "plasmonic_quality_−ε1/ε2_at_633_nm": 0.16, "colour_CIELAB": {"L*": 80, "a*": 0, "b*": 5, "C*": 5}, "sunlight_absorbed_by_an_opaque_piece_percent": 39, "daylight_through_a_10_nm_film_percent": 22, "width_of_hyperbolic_range_eV": 0.0, "absorption_of_a_small_sphere_in_water_um2_per_um3": {"400 to 700 nm": 14, "700 to 1350 nm": 4.1}, "mean_interband_ε2_from_800_to_2500_nm": 48}, "ground_state": {"method": "r²SCAN+rVV10", "program": "dft", "energy_above_hull_meV_per_atom": 48, "magnetic_order": "none"}, "notes_on_the_results": {"notes": ["The free electrons' plasma energy is 3.92 eV (4.4 across c and 2.8 along c). The plasmon is given for light polarised across c, where the crystal conducts best. That polarisation's ε₁ first rises through zero at 3.49 eV, but with an ε₂ of 11 that is too damped to count as a plasmon. The lowest zero that is sharp, or has little loss, is the plasmon at 21.98 eV.", "Up to 8 eV, the mean ε₂ of the transitions between bands has a local peak of 16 at 4.4 eV. For light polarised across c, the ε₂ of the transitions between bands is already over 1 at 0.3 eV, the lowest energy that is looked at, so no onset is given. A clear window, in which it stays under 1 just above the plasmon, is looked for only where the plasmon lies under 5 eV.", "At 633 nm, by axis, ε is −5.9 + 24i across c and 1.3 + 20i along c. Depending on the polarisation, it reflects 62% across c and 52% along c, a contrast of 9 points by the unrounded values.", "The absorption of a small sphere of it in water has no strong, clear peak between 0.5 and 5 eV, but rises to 41 μm² per μm³ by 5 eV. The sphere's plasmon needs ε₁ near −3.5 and a small ε₂.", "From 1.89 eV to 3.49 eV, ε₁ is negative for one polarisation and positive for another, and that is the widest of several such stretches. But to count as hyperbolic it has to be larger in size than ε₂ in both, and no such range is 0.05 eV wide. Within that stretch it comes nearest at 2.42 eV, where ε is −4.4 + 17i across c and 4.3 + 17i along c.", "The remaining notes are on the crystal's structure and ground state.", "The crystal's strongest bonds, judged by their lengths, formed layers before its relaxation, and now form a three-dimensional network."]}, "run_times": {"this_property": ["r²SCAN+rVV10 single point with independent-particle optics (7 atoms, 484 k-points, 61 empty bands): 11 min on 4 vCPUs (AMD EPYC)."]}}